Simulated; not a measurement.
{"formula": "C15H14N2", "space_group": "Fdd2", "property": "effective masses", "method": {"name": "r²SCAN+rVV10 without spin–orbit coupling or phonons, as the bare bands' conductivity masses, averaged over each edge's carriers at 300 K", "program": "The DFT code and BoltzTraP2 26.3.1"}, "notes": ["A carrier's mass is the harmonic mean over directions.", "The distance to the next band is the least at one k-point, among the states within 0.1 eV of the edge.", "A density-of-states mass gives the effective density of states at 300 K, and can lie under the conductivity mass where a band isn't parabolic.", "Coordinates of k are in the reciprocal axes of the conventional cell.", "The remaining notes are on the crystal's structure and ground state.", "In a crystal of molecules, the gap in r²SCAN+rVV10 was typically 35 to 45% narrower than by G₀W₀ in our tests."], "values": {"electron_mass_mₑ": 15, "electron_masses_by_direction_mₑ": {"along a": 12, "along c": 15, "along b": 21}, "electron_density_of_states_mass_mₑ": 13, "effective_density_of_conduction_states_at_300_K_per_cm3": 1.1e+21, "conduction_bottom_at": "near k = (0.56, 0, 0)", "distance_to_the_next_conduction_band_eV": 0.0, "hole_mass_mₑ": 7.1, "hole_masses_by_direction_mₑ": {"along c": 4.2, "along b": 11, "along a": 11}, "hole_density_of_states_mass_mₑ": 7.0, "effective_density_of_valence_states_at_300_K_per_cm3": 4.7e+20, "valence_top_at": "near k = (0, 0, 0.62)", "distance_to_the_next_valence_band_eV": 0.0}, "structure": {"cell": {"a": 9.17, "b": 15.884, "c": 15.057}, "sites": [["C", "8a", 0, 0, 0], ["C", "8a", 0, 0, 0.0941], ["C", "8a", 0, 0, 0.2804], ["C", "8a", 0, 0, 0.3777], ["C", "8a", 0, 0, 0.5663], ["C", "16b", 0.016, 0.4241, 0.6408], ["C", "16b", 0.0176, 0.4247, 0.7326], ["C", "16b", 0.0995, 0.451, 0.9259], ["C", "16b", 0.1022, 0.4518, 0.0177], ["C", "16b", 0.1222, 0.4653, 0.2055], ["H", "16b", 0.0267, 0.3653, 0.6051], ["H", "16b", 0.0302, 0.3657, 0.7678], ["H", "16b", 0.0249, 0.2401, 0.9299], ["H", "16b", 0.0679, 0.1637, 0.8025], ["H", "16b", 0.0716, 0.163, 0.6403], ["H", "16b", 0.1121, 0.4832, 0.275], ["H", "16b", 0.1232, 0.1464, 0.9512], ["N", "8a", 0, 0, 0.6569], ["N", "8a", 0, 0, 0.9231]], "relaxed_in": "r²SCAN+rVV10", "starting_structure": "a measured one from the Crystallography Open Database"}, "ground_state": {"method": "r²SCAN+rVV10", "program": "dft", "energy_above_hull_meV_per_atom": 178, "magnetic_order": "none"}, "notes_on_the_results": {"notes": ["The remaining notes are on the crystal's structure and ground state.", "Its volume ends 7% smaller than in the measured structure from which it began. The calculation leaves out thermal and zero-point expansion."], "on_the_method": {"known_error": "We have no test on crystals of molecules or on bands as narrow as its electrons' and holes', whose masses depend strongly on the functional, and whose real carriers often hop as small polarons."}}, "run_times": {"this_property": ["r²SCAN+rVV10 single point with band energies, 6 runs (62 atoms, 3×3×3 k-mesh): from 9 s (bands at 2 k-points) to 71 s (bands at 320 k-points) on 16 vCPUs (AMD EPYC), summing to 3.8 min.", "BoltzTraP2, band interpolation and Boltzmann transport (62 atoms, 4 bands, 169 irreducible k-points): 4 s on 4 vCPUs (Intel Xeon).", "Together these used 61 vCPU-minutes."]}}